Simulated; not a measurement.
{"formula": "Ca9Fe2N8", "space_group": "C2/m", "property": "refractive index and optical absorption", "method": {"name": "r²SCAN by independent particles, moved to HSE06's gap, without excitons, local fields, phonons or spin–orbit coupling", "program": "dft", "known_error": "We have no test on magnets, and in our tests on 54 other crystals with direct gaps over 1.2 eV, it missed the refractive index measured below the gap by 3% on average."}, "notes": ["In a magnet one shift for all transitions is crude, and those within an ion's own shell, which colour many such crystals, are missing. Its magnetic order, with its orbitals, has less symmetry than the given structure, and so adds to any difference between polarisations. Domains, or warmth, would average that part out.", "HSE06 can open a false gap in a magnetic chalcogenide, pnictide or intermetallic compound of V, Cr, Fe, Co or Ni that is really a metal, or make a real gap far too wide: in one of our tests three times the measured one.", "The onsets share the error of HSE06's gap. In our tests on 44 magnetic insulators of 3d metals, HSE06 missed the measured gap, mostly an edge of absorption, by 0.7 eV on average, and was usually too wide.", "The remaining notes are on the crystal's structure and ground state.", "r²SCAN can choose the wrong magnetic order, or give one to a crystal that really has none."], "caution": "Some of these results are doubtful; see the notes after them.", "values": {"refractive_index_at_long_wavelengths": 3.75, "electronic_permittivity": 14.1, "refractive_index_at_589_nm": 2.56, "refractive_index_at_589_nm_by_polarisation": {"at 13° from c": 2.32, "at 34° from a": 2.65, "at 14° from b": 2.69}, "birefringence_at_long_wavelengths": 1.212, "birefringence_at_589_nm": 0.365, "abbe_number": null, "onset_of_direct_absorption_at_1_per_μm_eV": 0.38, "onset_above_band_gap_eV": 0.09, "onset_of_direct_absorption_at_10_per_μm_eV": 0.61, "direct_absorption_at_589_nm_per_μm": 10, "efficiency_of_an_ideal_solar_cell_0.5_μm_thick_by_direct_absorption_percent": 4.4}, "structure": {"cell": {"a": 18.513, "b": 4.891, "c": 7.732, "beta": 111.42}, "sites": [["Ca", "2a", 0, 0, 0], ["Ca", "4i", 0.0866, 0, 0.485], ["Ca", "4i", 0.1732, 0, 0.9527], ["Ca", "4i", 0.3057, 0, 0.6795], ["Ca", "4i", 0.4616, 0, 0.2634], ["Fe", "4i", 0.308, 0, 0.3002], ["N", "4i", 0.0374, 0, 0.7467], ["N", "4i", 0.217, 0, 0.3151], ["N", "4i", 0.3177, 0, 0.0889], ["N", "4i", 0.3915, 0, 0.4983]], "relaxed_in": "r²SCAN", "starting_structure": "a calculated one from the Materials Project"}, "ground_state": {"method": "r²SCAN", "program": "dft", "energy_above_hull_meV_per_atom": 61, "magnetic_order": "antiferromagnetic"}, "notes_on_the_results": {"notes": ["Every transition is moved up by 0.10 eV, which makes the least direct gap 0.37 eV, as in HSE06. The band gap in HSE06 is 0.29 eV, and without phonons nothing is absorbed between the two.", "The transition across r²SCAN's least direct gap is weak: its Kane energy 2|p|²/m is 0.19 eV, as a mean over polarisations. The first transition at that point whose mean Kane energy is 1 eV or more lies 2.67 eV higher.", "The polarisations' onsets lie close together: their spread, from where one reaches 1 per μm to where all do, is 0.07 eV.", "Up to 7 eV, the mean ε₂, smoothed, has peaks of 11 at 0.7 eV, 5.6 at 3.0 eV, 5.8 at 3.7 eV and 6.1 at 4.6 eV.", "Light of 589 nm lies above the direct gap, so the index there is the real part of a complex one, which we haven't tested and which can change fast with the wavelength. The mean index rises by 0.1376 from 656 to 486 nm, for an Abbe number of 11.4, which doesn't count, since the crystal absorbs at or near those wavelengths.", "Sunlight (AM1.5G) offers 69.0 mA/cm² above the band gap of 0.29 eV, of which a film 500 nm thick on a mirror, with no reflection at its front, absorbs 67.2 by direct transitions. With only the radiative loss of a perfect absorber with that gap, a film's efficiency would be 4.4%.", "The remaining notes are on the crystal's structure and ground state.", "Calculated moments can open a gap as narrow as this crystal's in one that is really a metal, as r²SCAN's do in TaSe₂, though a real gap may also be wider."]}, "run_times": {"this_property": ["HSE06 single point with band energies, 3 runs (38 atoms, 18 k-points, spin-polarised): from 2.3 min (bands at 8 k-points) to 2.8 min (bands at 14 k-points) on 32 vCPUs (AMD EPYC), summing to 7.7 min.", "PBEsol+U single point, 4 runs (38 atoms, 8 k-points, spin-polarised): 25 to 35 s each on 4 vCPUs (AMD EPYC), summing to 2.1 min.", "PBEsol+U search for the lowest filling of the orbitals (38 atoms, 8 k-points, spin-polarised, light settings): 84 s on 4 vCPUs (AMD EPYC).", "HSE06 single point with band energies (38 atoms, 18 k-points, bands at 8 k-points, spin-polarised): 24 min on 32 vCPUs (AMD EPYC).", "r²SCAN single point with independent-particle optics, 2 runs (38 atoms, 60 k-points, spin-polarised): 1.8 min (1 k-point for the optics, 155 empty bands) and 91 min (241 empty bands) on 16 vCPUs (AMD EPYC).", "Together these used 42 vCPU-hours."]}}